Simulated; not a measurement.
{"conductor": "RuAl (CsCl type)", "boundary": "Σ5 (210)[001] symmetric tilt boundary", "disorientation_deg": 36.9, "guest": "B as an interstitial", "series": ["The resistance that guests add to the Σ5 (210)[001] symmetric tilt boundary of RuAl (CsCl type)", "The resistance that B adds to conductors' grain boundaries"], "method": "Landauer transmission at zero bias between two semi-infinite perfect crystals, from plane-wave PAW DFT in our DFT code, in r²SCAN, PBEsol and LAK (the meta-GGA of Lebeda, Aschebrock and Kümmel), all on one structure. The junction's potential comes from a slab of 159 atoms, with about 15 Å or more of each crystal, k-points that span 38 Å or more, a Gaussian smearing of 0.1 eV and no search for lower electronic states. Each crystal's potential comes from a bulk run of its own. The plane waves fade out smoothly around 450 eV in r²SCAN, 360 eV in PBEsol and 570 eV in LAK. The conductance per area, G, is averaged over the electrons' energies at 300 K, with the atoms at rest, and is summed over 622 inequivalent k-points in r²SCAN, which the program refined. With G₁ and G₂ the perfect crystals' ballistic conductances, the specific resistance is 1/G − (1/G₁ + 1/G₂)/2, a formula that takes the arriving electrons' directions to be randomised. 1 fΩ m² is 10⁻¹⁵ Ω m². Those sizes and methods are of the cell with 2.51 guests per nm². The clean boundary has the same cutoffs, in its own repeat.", "structure_found_by": "The clean boundary is flat, ordered and at 0 K. 1,671 trials on interatomic potentials, ranked by the learned potential PET-MAD, proposed its forms, at the crystal's own composition. r²SCAN relaxed the best in a periodic bicrystal, whose boundaries are about 12 Å apart, and this is the lowest that ended soundly, or the simplest that ties with it. It was then set between two perfect crystals at r²SCAN's lattice, which were held at the offset of that bicrystal's grains, and r²SCAN relaxed the 24 Å between them again, in a slab with about 7 Å or more of each. At 0.84 guests per nm², a learned potential proposed the guest's sites, r²SCAN relaxed 7 of them, and the lowest sound one was taken. Each denser cell starts from that site in a smaller repeat, with no new search, so it needn't be the lowest form at its coverage, and whether it would form wasn't calculated. Every cell was relaxed as a bicrystal with guests at one of its two boundaries, whose grains could part and slide, and then between perfect crystals as the clean one was. The guests are an ordered array, and not a random one. The dilute guest had no moment over 0.1 μB, so no cell has spin.", "tests": "On 15 ordered grain boundaries in 11 conductors, 25 Å of each crystal in the slab changed the resistance by at most 0.5%. Relaxing a region about 10 Å thicker around each of those boundaries changed its resistance by at most 2%. As a second code, SIESTA with TBtrans repeated 200 of our smaller ordered boundaries in PBEsol, on the same structures and by the same formula. Of those, 95 had a guest, and 183 were drawn at random. It gave no result on 2 more. Our DFT code's whole resistance differed from SIESTA's by a median 1.3%, and by at most 20%. In seven null tests, in which the guest was the host's own atom in a shaken supercell, the resistance came within 1.5% of the clean boundary's, and our margin for a real change is twice that. Without the refined run, what the guests add in the main method moved by a median 0.2% of the clean boundary's resistance, and by at most 3%, in 51 cells of 19 cases. A null test at copper's coherent twin was then 3.6% off, so without that run the margin is 7% at a boundary that reflects under a tenth.", "lab_check": "We found no usable measurement of what a known amount of an impurity adds to a boundary's resistance. On elemental metals' clean boundaries this method missed its lab check, as in earlier studies, since real polycrystals resisted up to several times as much.", "the_dilute_site": {"about": "In r²SCAN, PBEsol and RPBE, on r²SCAN's structures, scaled to each method's lattice, at a fixed length and at 0 K. A negative energy favours the boundary over the guest's lowest such site in the bulk. In 20 tests, twice the area moved such an energy by about 0.04 eV on average (3 to 6% of the mean size), and by 0.2 eV at most. The lab check above isn't of these energies.", "sort": "an added atom", "distance_from_the_boundary's_plane_A": 0.15, "segregation_energy_eV": {"r²SCAN": -1.2, "PBEsol": -1.34, "RPBE": -1.15}}, "by_coverage": [{"guests_per_nm2": 0.84, "guests'_spacing_along_their_rows_and_between_those_A": [8.9, 13.3], "doubts": ["Some of these results are doubtful; see the notes after them."], "results": {"r²SCAN": {"specific_resistance_fOhm_m2": 1.92, "conductance_per_fOhm_m2": 0.3747, "perfect_crystal's_ballistic_conductance_per_fOhm_m2": 1.34, "percent_of_channels_reflected": 72.0, "program's_estimate_of_the_k_sum's_error_in_the_conductance_percent": 0.8}, "PBEsol": {"specific_resistance_fOhm_m2": 1.81, "conductance_per_fOhm_m2": 0.3904, "perfect_crystal's_ballistic_conductance_per_fOhm_m2": 1.34, "percent_of_channels_reflected": 70.8, "program's_estimate_of_the_k_sum's_error_in_the_conductance_percent": 0.9}, "LAK": {"specific_resistance_fOhm_m2": 2.06, "conductance_per_fOhm_m2": 0.3553, "perfect_crystal's_ballistic_conductance_per_fOhm_m2": 1.33, "percent_of_channels_reflected": 73.3, "program's_estimate_of_the_k_sum's_error_in_the_conductance_percent": 0.8}}, "clean_boundary's_specific_resistance_fOhm_m2": {"r²SCAN": 1.81, "PBEsol": 1.7, "LAK": 1.95}, "added_resistance_fOhm_m2": {"r²SCAN": 0.11, "PBEsol": 0.11, "LAK": 0.11}, "added_as_percent_of_the_clean": {"r²SCAN": 6, "PBEsol": 7, "LAK": 6}, "agreement": "All 3 methods with a value have it raise the resistance, by 6% to 7%.", "in_r²SCAN": {"guest's_neighbours_within_1.25_times_its_shortest_bonds_A": {"Ru": [2.03, 2.03, 2.28, 2.33, 2.36], "Al": [2.28, 2.28]}, "widening_over_the_clean_boundary_A": 0.02, "grains'_slide_from_the_start_A": 0.01, "largest_change_in_a_distance_under_3.5_A_from_the_start_A": 0.02, "guest's_Bader_charge_e": "left out, as the program doubted its basins"}, "notes_on_the_results": {"doubts": ["In r²SCAN and PBEsol and LAK this cell or the clean one lacks the second, refined self-consistent run, so their difference is less sure.", "In the transmission's longer slab r²SCAN leaves a force of 0.16 eV/Å on a relaxed atom."]}}, {"guests_per_nm2": 2.51, "guests'_spacing_along_their_rows_and_between_those_A": [3.0, 13.4], "doubts": ["Some of these results are doubtful; see the notes after them."], "results": {"r²SCAN": {"specific_resistance_fOhm_m2": 1.63, "conductance_per_fOhm_m2": 0.4213, "perfect_crystal's_ballistic_conductance_per_fOhm_m2": 1.34, "percent_of_channels_reflected": 68.5, "program's_estimate_of_the_k_sum's_error_in_the_conductance_percent": 0.8}, "PBEsol": {"specific_resistance_fOhm_m2": 1.52, "conductance_per_fOhm_m2": 0.4408, "perfect_crystal's_ballistic_conductance_per_fOhm_m2": 1.34, "percent_of_channels_reflected": 67.1, "program's_estimate_of_the_k_sum's_error_in_the_conductance_percent": 0.8}, "LAK": {"specific_resistance_fOhm_m2": 1.76, "conductance_per_fOhm_m2": 0.3985, "perfect_crystal's_ballistic_conductance_per_fOhm_m2": 1.33, "percent_of_channels_reflected": 70.0, "program's_estimate_of_the_k_sum's_error_in_the_conductance_percent": 0.8}}, "clean_boundary's_specific_resistance_fOhm_m2": {"r²SCAN": 1.81, "PBEsol": 1.7, "LAK": 1.95}, "added_resistance_fOhm_m2": {"r²SCAN": -0.18, "PBEsol": -0.18, "LAK": -0.19}, "added_as_percent_of_the_clean": {"r²SCAN": -10, "PBEsol": -10, "LAK": -10}, "agreement": "All 3 methods with a value have it lower the resistance, by 10%.", "in_r²SCAN": {"guest's_neighbours_within_1.25_times_its_shortest_bonds_A": {"Ru": [2.16, 2.18, 2.18, 2.18], "Al": [2.28, 2.28, 2.37, 2.37]}, "widening_over_the_clean_boundary_A": 0.13, "grains'_slide_from_the_start_A": 0.22, "largest_change_in_a_distance_under_3.5_A_from_the_start_A": 0.65, "guest's_Bader_charge_e": "left out, as the program doubted its basins"}, "notes_on_the_results": {"doubts": ["From its start at the searched site the grains slid by 0.2 Å, and neighbours' distances changed by up to 0.7 Å. So the boundary has changed its form, and the added resistance includes that.", "In r²SCAN and PBEsol and LAK this cell or the clean one lacks the second, refined self-consistent run, so their difference is less sure.", "In the transmission's longer slab r²SCAN leaves a force of 0.16 eV/Å on a relaxed atom."]}}], "the_boundary": {"about": "In r²SCAN, for the clean boundary in the periodic bicrystal. A bond joins unlike atoms within 3.23 Å. An atom is disturbed if its neighbours lie, as a root mean square, over a tenth of the shortest bond from their places in either grain.", "lattice_constants_A": [2.983, 2.983, 2.983], "energy_J_m2": 1.198, "excess_volume_A3_per_A2": 0.22, "repeat's_area_A2": 39.8, "the_boundary's_plane_is": "no mirror or glide plane", "disturbed_atoms_per_nm2": 40.2, "net_bonds_missing_per_nm2": 15.1, "shortest_distances_A": {"bicrystal": {"Al–Al": 2.62, "Al–Ru": 2.42, "Ru–Ru": 2.56}, "bulk": {"Al–Al": 2.98, "Al–Ru": 2.58, "Ru–Ru": 2.98}}}, "structure_at_2.51_guests_per_nm2": {"guest's_place_among_the_atoms_between_counted_from_0": 34, "repeat_in_the_plane_A": [[2.983, 0.0, 0.0], [0.0, 13.3405, 0.0]], "lower_crystal": {"fills_the_heights_below_A": -0.256, "vectors_A": [[2.983, 0.0, 0.0], [0.0, 6.6703, 0.0], [0.0, -2.6681, 1.3341]], "atoms_A": [["Ru", 0.001, 6.49, 6.081], ["Al", 1.492, 5.823, 8.082]]}, "atoms_between_A": [["Al", 1.492, 8.495, 0.07], ["Al", 1.492, 1.818, 0.08], ["Ru", 0.001, 3.82, 0.743], ["Ru", 0.001, 10.5, 0.736], ["Al", 1.492, 5.825, 1.414], ["Al", 1.492, 12.498, 1.421], ["Ru", 0.001, 1.157, 2.088], ["Ru", 0.001, 7.835, 2.067], ["Al", 1.492, 3.162, 2.749], ["Al", 1.492, 9.847, 2.721], ["Ru", 0.001, 11.839, 3.433], ["Ru", 0.001, 5.164, 3.42], ["Al", 1.492, 0.495, 4.105], ["Al", 1.492, 7.181, 4.055], ["Ru", 0.001, 9.203, 4.711], ["Ru", 0.001, 2.5, 4.753], ["Al", 1.492, 11.172, 5.471], ["Al", 1.492, 4.483, 5.437], ["Ru", 0.001, 6.515, 6.039], ["Ru", 0.001, 13.168, 6.112], ["Al", 1.492, 8.537, 6.647], ["Al", 1.492, 1.83, 6.748], ["Ru", 0.001, 3.802, 7.467], ["Ru", 0.001, 10.456, 7.499], ["Al", 1.492, 5.813, 7.972], ["Al", 1.492, 12.494, 8.094], ["Ru", 0.001, 7.813, 8.639], ["Ru", 0.001, 1.188, 8.776], ["Al", 1.492, 3.114, 9.52], ["Al", 1.492, 9.79, 9.537], ["Ru", 0.001, 5.251, 9.996], ["Ru", 0.001, 11.83, 10.133], ["Al", 1.492, 0.546, 10.632], ["Ru", 1.493, 7.422, 10.752], ["B", 0.001, 6.32, 11.89], ["Ru", 0.001, 2.388, 11.871], ["Al", 1.492, 4.481, 11.895], ["Al", 1.493, 11.182, 11.952], ["Ru", 0.001, 9.184, 12.282], ["Al", 1.493, 0.669, 13.248], ["Al", 1.492, 7.301, 13.309], ["Ru", 0.001, 11.964, 13.726], ["Ru", 0.001, 5.248, 13.762], ["Al", 1.492, 3.246, 14.4], ["Al", 1.493, 9.944, 14.41], ["Ru", 0.001, 1.325, 15.092], ["Ru", 0.001, 7.985, 15.149], ["Al", 1.493, 12.646, 15.763], ["Al", 1.492, 5.965, 15.821], ["Ru", 0.001, 10.651, 16.415], ["Ru", 0.001, 3.966, 16.43], ["Al", 1.493, 8.669, 17.138], ["Al", 1.492, 1.985, 17.116], ["Ru", 0.001, 6.656, 17.79], ["Ru", 0.001, 13.326, 17.761], ["Al", 1.492, 4.645, 18.433], ["Al", 1.492, 11.324, 18.418], ["Ru", 0.001, 9.332, 19.119], ["Ru", 0.001, 2.648, 19.122], ["Al", 1.492, 7.32, 19.786], ["Al", 1.492, 0.639, 19.767], ["Ru", 0.001, 11.983, 20.436], ["Ru", 0.001, 5.311, 20.444], ["Al", 1.492, 9.986, 21.123], ["Al", 1.492, 3.314, 21.123], ["Ru", 0.001, 1.308, 21.774], ["Ru", 0.001, 7.979, 21.781], ["Al", 1.492, 12.646, 22.439], ["Al", 1.492, 5.974, 22.443], ["Ru", 0.001, 3.973, 23.127], ["Ru", 0.001, 10.647, 23.125]], "upper_crystal": {"fills_the_heights_above_A": 23.444, "vectors_A": [[-2.983, 0.0, 0.0], [0.0, -6.6703, 0.0], [0.0, 2.6681, 1.3341]], "atoms_A": [["Ru", 2.984, 1.314, 15.106], ["Al", 1.492, 1.981, 17.107]]}}, "run_times": ["r²SCAN relaxation between two leads, in our DFT code (110 atoms): 31 s on one H200.", "r²SCAN relaxation of a bicrystal and its third vector, in our DFT code, 2 runs (204 to 205 atoms): 55 to 314 s each on 32 vCPUs (AMD EPYC, AMD EPYC 9755).", "r²SCAN relaxation between two leads, in our DFT code, 2 runs (111 to 331 atoms): 209 to 734 s each on 32 vCPUs (AMD EPYC, Intel Xeon).", "r²SCAN transmission in our DFT code (475 atoms): 798 s on one H100.", "PBEsol transmission in our DFT code (475 atoms): 474 s on one H100.", "LAK transmission in our DFT code (475 atoms): 1,734 s on one H100.", "r²SCAN transmission in our DFT code, 2 runs (158 to 159 atoms): 1,518 to 3,161 s each on 32 vCPUs (Intel Xeon).", "PBEsol transmission in our DFT code, 2 runs (158 to 159 atoms): 1,074 to 2,991 s each on 32 vCPUs (AMD EPYC 9755).", "LAK transmission in our DFT code, 2 runs (158 to 159 atoms): 971 to 3,369 s each on 32 vCPUs (AMD EPYC, Intel Xeon).", "r²SCAN relaxation of a bicrystal and its third vector, in our DFT code, 2 runs (68 to 69 atoms): 99 to 255 s each on 16 vCPUs (AMD EPYC 9755, Intel Xeon Platinum 8488C)."]}